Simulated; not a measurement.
{"formula": "YNbO4", "space_group": "I4_1/a", "property": "point defect", "of": {"defect": "Zr on Y's site"}, "method": {"name": "HSE06 supercell at one k-point, with the atoms held where r²SCAN left them after a search in PBEsol, and corrected for its size", "program": "VASP 6.6.1, with our DFT code for the band gap and the permittivities, and pydefect 0.10.1 for the correction", "known_error": "Twenty donors' levels were 0.13 eV from measured ones on average, but the eight deeper than 0.1 eV were 0.3 off and the worst 1.2."}, "notes": ["Charges from +1 to −1 were calculated, in a supercell of 60 atoms whose images lie 9.9 Å apart. There, at one mean-value k-point, away from Γ, VASP relaxed eight defect structures with PBEsol, and then, with r²SCAN, the best at each charge that the defect held. A relaxation stops, often at its first step in the second functional, once it is predicted to gain under 4 meV more in the first or 8 meV in the second, and that gain is counted. One that runs out of steps may have up to 50 meV left. The size correction (after Kumagai and Oba) uses a static permittivity of 14 to 21 by axis.", "Only the nearest neighbours are listed, so longer bonds may be left out.", "In such a compound of Nb, HSE06's gap may be too wide as well as too narrow, and the levels' depths err with it.", "The remaining notes are on the crystal's structure and ground state.", "A measured crystal that otherwise matches it is reported with a distortion to a lower symmetry, which the calculated one lacks.", "In a wide-gap oxide of Ti, V, Nb, Ta, Mo or W, the gap in r²SCAN is typically 0 to 15% below the measured edge of absorption, by our tests."], "caution": "Some of these results are doubtful; see the notes after them.", "structure": {"origin_choice": 2, "cell": {"a": 5.198, "c": 10.983}, "sites": [["Y", "4a", 0, 0.25, 0.125], ["Nb", "4b", 0, 0.25, 0.625], ["O", "16f", 0.1774, 0, 0.2853]], "relaxed_in": "r²SCAN", "starting_structure": "a calculated one from the Materials Project"}, "values": {"host_band_gap_eV": 5.46, "stable_charges": [1, 0], "further_charges_may_be_stable": true, "transition_levels": [{"charges": "+1/0", "above_valence_band_eV": 4.48, "below_conduction_band_eV": 0.98}]}, "ground_state": {"method": "r²SCAN", "program": "our DFT code", "energy_above_hull_meV_per_atom": 0, "magnetic_order": "none"}, "notes_on_the_results": {"notes": ["VASP then ran HSE06 on two of the defect's structures and on the perfect cell, with the atoms held. Those are the states that were stable in r²SCAN or might become so, and the hybrid hasn't tested any other charge. The valence-band top is the perfect cell's highest level, moved by r²SCAN's step from its k-point to the true top, and the gap of 5.5 eV is HSE06's by our DFT code.", "As the Fermi level rises through the gap, the defect's charge goes from +1 to 0. (+1/0) lies 4.48 eV above the valence-band top and 0.98 eV below the conduction-band bottom. No negative state was found to be stable in the gap (but no starting structure put a second electron into the first one's distortion).", "Counting from the valence-band top, the study from r²SCAN's energies, in the same gap, has (+1/0) at 4.37 eV. That study's energy at a charge of 0 isn't plain r²SCAN's, whose self-interaction tends to spread a carrier. The trapped electron's energy is taken from its orbital, as calculated in the same structure without that carrier.", "At a charge of +1, it has 8 O at 2.15 to 2.33 Å, where Y had 8 O at 2.34 to 2.37 Å. At a charge of 0, with one unpaired electron and 90% of the atoms' spin on one Nb, it has 8 O at 2.14 to 2.37 Å, where Y had 8 O at 2.34 to 2.37 Å.", "With self-interaction taken out, the study in r²SCAN traps an electron 1.08 eV from the conduction-band bottom, at a charge of 0. Methods can differ by half an eV or more on such a carrier, even on one structure.", "Where Zr has a partly filled d or f shell, its levels are less sure, since its structures and spins are r²SCAN's, and a hybrid too can misplace such a shell. At a charge of −1 the extra electrons spread widely from each of the search's usual starting structures that settled in PBEsol, whose conduction band lies too low. A DX centre isn't ruled out.", "Another form of this crystal is 3 meV per atom lower, so this one may be unstable to a distortion that this supercell can't hold."]}, "run_times": {"this_property": ["Our DFT code, r²SCAN single point (12 atoms, 75 k-points): 5 s on 4 vCPUs (AMD EPYC).", "Our DFT code, HSE06 single point with band energies (12 atoms, 32 k-points, bands at 3 k-points): 29 s on 16 vCPUs (AMD EPYC).", "Our DFT code, r²SCAN single point with band energies (12 atoms, 128 k-points, bands at 4 k-points): 8 s on 4 vCPUs (AMD EPYC).", "Our DFT code, r²SCAN DFPT Γ-point phonons, permittivity and Born charges with their ground state (12 atoms, 75 k-points, further k-points of its own for the field's response): 14 s on 16 vCPUs (AMD EPYC).", "pydefect, finite-size charge corrections, 15 runs: 2 to 3 s each on 4 vCPUs (AMD EPYC), summing to 38 s.", "Its runs, timed or not, include those on the perfect crystal, and the semilocal search for the defect's structures."]}}